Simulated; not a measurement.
{"property": "binding energies and charge levels of a defect pair", "host": "silicon", "formula": "Si", "space_group": "Fd-3m", "defect": "S on a site of Si next to an interstitial Cl", "symbol": "S_Si–Cl_i", "method": "The defects' values and the gaps are calculated by DFT, and not measured. The main ones are the hybrid HSE06's, with r²SCAN's beside them where those were obtained. The program is the DFT code, a plane-wave PAW code, at 420 eV, with one mean-value k-point in each supercell. In every functional the cell is held at r²SCAN's lattice, and the host's sites and the distances between them are r²SCAN's. At each charge r²SCAN relaxed many starts in the small cell (sites, bonds made or broken, spins and random moves), and the best of those in the main cell. HSE06 then relaxed the best few at the charges that might be stable, with further starts where a carrier might settle on one atom. In the main cell the lowest states' energies add r²SCAN's change from that k-point to a 2×2×2 mesh. Charged cells have Kumagai and Oba's correction (Phys. Rev. B 89, 195205), by our own code, with the static permittivity. Band edges are the perfect crystal's in the same functional, a hybrid's from a coarse mesh plus r²SCAN's change to a fine one, and they aren't shifted to the measured gap. As a check of the size, r²SCAN's lowest structures were relaxed again in the large cell. There is no spin–orbit coupling, dispersion term or vibrational energy. Each run's spin is collinear and fixed. Open shells with no net spin were tried only on dangling bonds in a covalent crystal, or where some moments had turned over by themselves. Holes on separate anions were mostly tried only with parallel spins, so their net spin is undecided.", "known_error": "Against 60 measured levels of pairs, most of them in Si and none a deep one in an oxide, this method's HSE06 missed by 0.09 eV on average and by at most 0.42, so close levels or spins may be in the wrong order, and 14 of the 60 came out metastable or at or beyond a band's edge. Against 18 measured binding energies HSE06 missed by 0.21 eV on average and by at most 0.74, nearly always binding too strongly. Other functionals' values weren't checked against measurements. Levels in wide-gap oxides and nitrides are probably less sure, since they move with the share of exact exchange. The large cell moved about 95% of r²SCAN's levels and bindings by 0.09 eV or less, though it tends to move a layered host's further. Searching 61 defects again, with three times the random moves, found a lower state in HSE06 for 5 of them, by 0.2 to 0.5 eV, and at 7 of 183 stable charges.", "definitions": "The two parts are nearest neighbours of their kinds of site, and an interstitial lies beside its partner or on an atom beside it. A binding energy is the separate parts' energy less the pair's, so it's positive where they attract. At a fixed charge the parts share it in the cheapest way that their counted states allow, which may leave a hole (h⁺) or an electron (e⁻) to the crystal. At a given Fermi level each has its own stable charge, and electrons come and go at that level. A neutral defect is the lowest of its neutral state and its charged ones with their carriers given to the crystal, at the band's edge or self-trapped. Each charge has the lowest sites, shape and spin that were found for it, so a level may join states on unlike sites. Levels are thermodynamic. Stable charges, structures and unlabelled values are HSE06's. A level at or just beyond an edge is of a localised state, and may lie inside the real gap, above all where HSE06's is too narrow. Another functional's values are for the same charges, from its own valence band, and may lie outside its own gap. They're left out where no such state was obtained in it, or its lowest isn't counted. A state isn't counted if a carrier has over 30% of its weight spread on the far half of the atoms, so shallow, hydrogen-like levels are missing, and such a donor or acceptor shows as charged across the gap. Nor is one in which the host breaks down at an extreme charge, by joining its anions with more holes than the parts bring or by further atoms leaving their sites, though most that have a milder charge's shape do count, as do most pairs with v_O at +2. Such states weren't searched in full. A state's energy is its cell's less the perfect cell's, with its electrons exchanged at the valence band's top and no reservoir for its atoms. Its nearest atoms are in Å from its middle. An atom's moment is the spin in its share of the cell, which can be a neighbour's dangling bond's. A small v is a vacancy.", "notes_with_values_in_HSE06_unless_they_name_another_method": ["Some of these results are doubtful; see the notes after them."], "band_gap_eV": {"HSE06": 1.14, "r2SCAN": 0.77}, "binding_energies": {"at_fixed_charge": [{"reaction": "S_Si(0) + Cl_i(+1) → S_Si–Cl_i(+1)", "binding_eV": {"HSE06": 2.01, "r2SCAN": 1.81, "r2SCAN_in_the_large_cell": 1.82}}, {"reaction": "S_Si(0) + Cl_i(0) → S_Si–Cl_i(0)", "binding_eV": {"HSE06": 2.1}}], "by_fermi_level_in_HSE06": [{"fermi_level": "the valence band's top", "reaction": "S_Si(+2) + Cl_i(+1) + 2 e⁻ → S_Si–Cl_i(+1)", "binding_eV": {"HSE06": 0.57}}, {"fermi_level": "mid-gap", "reaction": "S_Si(+1) + Cl_i(+1) + e⁻ → S_Si–Cl_i(+1)", "binding_eV": {"HSE06": 1.68}}, {"fermi_level": "the conduction band's bottom", "reaction": "S_Si(0) + Cl_i(0) → S_Si–Cl_i(0)", "binding_eV": {"HSE06": 2.1}}], "between_neutral_defects_in_HSE06": {"binding_eV": {"HSE06": 2.1}, "with_their_carriers_in_the_crystal": []}}, "stable_charges_in_HSE06": [1, 0], "charge_transition_levels": [{"transition": "(+1/0)", "above_valence_band_eV": {"HSE06": 0.98, "r2SCAN": 0.65, "r2SCAN_in_the_large_cell": 0.67}, "below_conduction_band_in_HSE06_eV": 0.17}], "levels_at_or_just_beyond_an_edge_in_HSE06": [{"transition": "(0/-1)", "above_valence_band_eV": {"HSE06": 1.17, "r2SCAN": 0.89, "r2SCAN_in_the_large_cell": 0.87}, "below_conduction_band_in_HSE06_eV": -0.03}], "parts_alone": {"S_Si": {"stable_charges_in_HSE06": [2, 1, 0], "charge_transition_levels": [{"transition": "(+2/+1)", "above_valence_band_eV": {"HSE06": 0.54, "r2SCAN": 0.22, "r2SCAN_in_the_large_cell": 0.22}, "below_conduction_band_in_HSE06_eV": 0.61}, {"transition": "(+1/0)", "above_valence_band_eV": {"HSE06": 0.91, "r2SCAN": 0.58, "r2SCAN_in_the_large_cell": 0.57}, "below_conduction_band_in_HSE06_eV": 0.24}]}, "Cl_i": {"stable_charges_in_HSE06": [1, 0], "charge_transition_levels": [{"transition": "(+1/0)", "above_valence_band_eV": {"HSE06": 1.07}, "below_conduction_band_in_HSE06_eV": 0.07}]}}, "states": [{"method": "HSE06, with r²SCAN's change to the finer mesh in its energy", "charge": 3, "stable_for_fermi_levels_eV": null, "net_spin_μB": 0, "structure": "One Si lies between the sites, with 1 Cl at 2.17 Å and 3 Si at 2.30 to 2.37 Å. One Cl lies between the sites, with 2 Si at 2.17 to 2.23 Å. One S lies between the sites, with 3 Si at 2.25 to 2.34 Å. A 4-fold site of Si is empty, 1.03 Å from the Si, 1.24 Å from the Cl and 3.41 Å from the S. A 4-fold site of Si is empty, 2.53 Å from the Si, 2.03 Å from the Cl and 1.05 Å from the S. The two empty sites are 2.36 Å apart. Of the host's other atoms, these have drawn apart: Si–Si from 2.36 to 3.74 Å.", "energy_eV": {"HSE06": -1344.199}, "of_which_Kumagai_Oba_correction_eV": 1.006}, {"method": "HSE06, with r²SCAN's change to the finer mesh in its energy", "charge": 2, "stable_for_fermi_levels_eV": null, "net_spin_μB": 1, "structure": "One Si lies between the sites, with 1 Cl at 2.18 Å and 3 Si at 2.30 to 2.39 Å. One Cl lies between the sites, with 2 Si at 2.18 to 2.23 Å. One S lies between the sites, with 3 Si at 2.25 to 2.33 Å. A 4-fold site of Si is empty, 1.05 Å from the Si, 1.24 Å from the Cl and 3.40 Å from the S. A 4-fold site of Si is empty, 2.49 Å from the Si, 2.04 Å from the Cl and 1.04 Å from the S. The two empty sites are 2.36 Å apart. Of the host's other atoms, these have drawn apart: Si–Si from 2.36 to 3.32 Å. Its largest moments, in μB, are 0.49 on Si.", "energy_eV": {"HSE06": -1344.465}, "of_which_Kumagai_Oba_correction_eV": 0.507}, {"method": "HSE06, with r²SCAN's change to the finer mesh in its energy", "charge": 1, "stable_for_fermi_levels_eV": [0.0, 0.98], "net_spin_μB": 0, "structure": "One Cl lies between the sites, with 1 Si at 2.05 Å and 1 S at 2.63 Å. One S lies between the sites, with 6 Si at 2.29 to 2.95 Å and 1 Cl at 2.63 Å. A 4-fold site of Si is empty, 1.15 Å from the Cl and 1.50 Å from the S. Those two atoms are 2.63 Å apart.", "energy_eV": {"HSE06": -1345.11}, "of_which_Kumagai_Oba_correction_eV": 0.154, "nearest_atoms": ["Cl -0.55 0.81 -0.79", "S 0.69 -0.84 0.83", "Si -1.94 1.86 -1.87", "Si -1.43 -1.47 1.46", "Si 1.36 -1.47 -1.31", "Si 1.36 1.30 1.46", "Si -0.10 -2.83 2.82", "Si 2.71 -2.83 0.01", "Si 2.72 -0.02 2.82", "Si -0.22 2.97 -2.97"], "next_state_found": {"method": "HSE06, with r²SCAN's change to the finer mesh in its energy", "higher_by_eV": {"HSE06": 0.3}, "net_spin_μB": 0, "structure": "One Si lies between the sites, with 1 S at 2.24 Å, 3 Si at 2.39 to 2.46 Å and 1 Cl at 2.70 Å. One Cl lies between the sites, with 2 Si at 2.09 to 2.70 Å. One S lies 0.92 Å from a 4-fold site of Si, with 3 Si at 2.24 to 2.28 Å. A 4-fold site of Si is empty, 1.43 Å from the Si, 1.28 Å from the Cl and 2.27 Å from the S."}}, {"method": "HSE06, with r²SCAN's change to the finer mesh in its energy", "charge": 0, "stable_for_fermi_levels_eV": [0.98, 1.14], "net_spin_μB": 1, "structure": "One S lies between the sites, with 2 Si at 2.17 to 2.18 Å and 1 Cl at 2.76 Å. One Cl lies between the sites, with 1 Si at 2.09 Å. A 4-fold site of Si is empty, 1.50 Å from the S and 1.32 Å from the Cl. Those two atoms are 2.76 Å apart. Its largest moments, in μB, are 0.46 on Si.", "energy_eV": {"HSE06": -1344.131}, "of_which_Kumagai_Oba_correction_eV": 0, "nearest_atoms": ["S -0.50 -1.24 -0.48", "Cl 0.36 1.26 0.34", "Si 1.79 1.72 1.79", "Si -1.30 -1.60 1.51", "Si 1.49 -1.60 -1.29", "Si -1.59 1.65 -1.57", "Si -2.69 -2.90 0.14", "Si 0.13 -2.91 -2.68", "Si 3.02 2.86 0.19", "Si 0.18 2.85 3.03", "Si -1.26 -4.17 -1.25", "Si -2.64 -0.10 -2.63"], "next_state_found": {"method": "HSE06, with r²SCAN's change to the finer mesh in its energy", "higher_by_eV": {"HSE06": 0.1}, "net_spin_μB": 1, "structure": "One Cl lies between the sites, with 1 Si at 2.05 Å and 1 S at 2.62 Å. One S lies between the sites, with 4 Si at 2.28 to 2.91 Å and 1 Cl at 2.62 Å. A 4-fold site of Si is empty, 1.17 Å from the Cl and 1.47 Å from the S. Those two atoms are 2.62 Å apart. No atom near it has a moment of 0.1 μB."}}, {"method": "HSE06, with r²SCAN's change to the finer mesh in its energy", "charge": -1, "stable_for_fermi_levels_eV": null, "net_spin_μB": 0, "structure": "One Si lies between the sites, with 3 Si at 2.30 to 2.31 Å. One S lies between the sites, with 2 Si at 2.17 Å and 1 Cl at 2.78 Å. One Cl lies between the sites, with 1 Si at 2.09 Å. A 4-fold site of Si is empty, 3.38 Å from the Si, 1.48 Å from the S and 1.39 Å from the Cl. A 4-fold site of Si is empty, 1.02 Å from the Si, 2.78 Å from the S and 2.12 Å from the Cl. The two empty sites are 2.36 Å apart.", "energy_eV": {"HSE06": -1342.959}, "of_which_Kumagai_Oba_correction_eV": 0.041}], "search": {"charges_tried": [-3, -2, -1, 0, 1, 2, 3], "r2SCAN_relaxations_in_the_small_cell": 515, "r2SCAN_relaxations_in_the_main_cell": 50, "HSE06_relaxations": 20}, "host_crystal": {"lattice": "relaxed in r²SCAN", "primitive_cell_Å": ["0.0000 2.7221 -2.7221", "-2.7221 -2.7221 0.0000", "0.0000 2.7221 2.7221"], "atoms_Å": ["Si -2.0415 0.6805 -2.0416", "Si -0.6805 2.0416 2.0416"], "static_permittivity_in_r2SCAN_xx_yy_zz": [11.7, 11.7, 11.7], "supercells": {"small": {"atoms": 64, "nearest_image_Å": 10.9}, "main": {"atoms": 216, "nearest_image_Å": 16.3, "matrix": [[-3, -6, -3], [-3, 0, 3], [-3, 0, -3]], "k_point": [0.23, -0.23, -0.25]}, "large": {"atoms": 512, "nearest_image_Å": 21.8}}}, "notes_on_the_results": {"notes_with_values_in_HSE06_unless_they_name_another_method": ["S_Si–Cl_i(-1) has more of the host's atoms off their sites than at +1, so its further carriers may be held by the rearranged host as much as by the defect."]}, "run_times": ["search of many r²SCAN relaxations, four at a time, in the small cell, 11 runs (64 to 65 atoms): 615 to 1,526 s each on 16 vCPUs (AMD EPYC).", "r²SCAN relaxation, in the main cell, 51 runs: 70 to 804 s each on 8 vCPUs (AMD EPYC, Intel Xeon).", "HSE06 band edges, in the primitive cell (2 atoms): 7 s on 32 vCPUs (AMD EPYC).", "r²SCAN band edges, in the primitive cell, 2 runs (2 atoms): 6 to 14 s each on 32 vCPUs (AMD EPYC).", "HSE06 relaxation, in the main cell, 21 runs: 7 to 21 s each on one H100.", "r²SCAN single point, in the main cell on 2×2×2 k-points, 27 runs: 87 to 313 s each on 16 vCPUs (AMD EPYC).", "r²SCAN single point, in the main cell, 10 runs: 66 to 151 s each on 8 vCPUs (AMD EPYC).", "r²SCAN relaxation, in the large cell: 113 s on 32 vCPUs (AMD EPYC).", "r²SCAN relaxation, in the large cell, 3 runs: 8 to 17 s each on one H100."]}